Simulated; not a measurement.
{"material": "amorphous SiO₂/largely crystalline HfO₂ with an oxide layer of 50% Li and 50% Sn, at 3.6×10¹⁴ cations/cm²", "family": "thinner and thicker dipole layers between amorphous silica and largely crystalline hafnia", "design": {"dopant": "Sn", "codopant": "Li", "share": 50, "cations": 4}, "added_cations_1e14_per_cm2": {"Li": 1.81, "Sn": 1.81}, "method": "Learned potentials made this structure. NEP89 quenched the two films, and PET-MAD relaxed them, and then, with every mass set to 25 u, melted the middle of the stack at 5000 K, held it at 3200 K for 4.5 ps, cooled it to 1400 K in 9 ps and then to 100 K, and relaxed it. r²SCAN at 500 eV (PAW, Γ point, dipole correction) then relaxed it for up to 12 steps, towards 0.12 eV/Å. Atoms tagged 0 stayed where the potentials put them, and those tagged 2 moved as one body. The undoped stacks' and crystalline oxides' values were calculated beforehand in the DFT code, with the same PAW files. A threshold shift is the vacuum step of a blank, which is the same stack with a layer of HfO₂, less this stack's. The blank's layer has as many cations as this one. What HSE06 adds to the blank is taken from a blank with eight. No cell was tested for whether bonds still join the silica to the hafnia.", "check_against_measurements": "At this dose the method failed its check. With La, Al and Y, mean shifts from the blank were 0.165 V off, where predicting no shift gives 0.166, though the three came out in the measured order. From the stack with no layer, which wasn't the check's zero, they were 0.05 V off. The measured values were interpolated or scaled from other doses, and the other elements and quantities are unchecked at this one. No measured shift was compared for Li. No measured shift was compared for Sn.", "limits": "There is no silicon channel, gate metal or fixed charge, and the layer was put at the interface by hand. The potentials have no explicit long-range electrostatics. PET-MAD's energies favour large dipoles more than r²SCAN's do, so it probably exaggerates differences between layers. The slab's free faces can set its gap. The melt's height is fixed by an assumed volume for each oxide, which the added thickness mostly repeats.", "note": "This is one small glass. Its step scatters from glass to glass by 0.6 to 1.2 V, depending on the layer, so only the mean of many is a prediction. A state's shares are as the DFT code divides it among the atoms, and another division would give other shares.", "zero_of_the_shifts": "The blank only adds HfO₂ to HfO₂, which should shift nothing, yet its vacuum step lies 0.21 ± 0.05 V from that of the stack with no layer, for an unknown cause. So the zero of these shifts is unsure by about that much, and those from the blank were mostly more negative than the measured ones.", "threshold_shift_of_all_cells_V": {"mean": -0.306, "standard_error": 0.077, "cells": 124, "mean_from_the_stack_with_no_layer": -0.094}, "r2SCAN": {"vacuum_step_hafnia_less_silica_eV": 0.016, "slab_gap_eV": 3.715, "highest_filled_state_shares": {"Si": 0.0, "O": 0.95, "Hf": 0.04, "Sn": 0.0, "Li": 0.0}, "lowest_empty_state_shares": {"Si": 0.01, "O": 0.53, "Hf": 0.18, "Sn": 0.27, "Li": 0.01}, "threshold_shift_V": -0.515, "largest_force_left_eV_per_angstrom": 0.082, "dopants": {"Li": {"effective_coordination_number": 3.05, "oxygen_bond_angstrom": 1.927, "share_of_its_oxygens_on_Si": 0.5, "share_of_its_oxygens_on_Hf": 0.67}, "Sn": {"effective_coordination_number": 4.86, "oxygen_bond_angstrom": 2.017, "share_of_its_oxygens_on_Si": 0.2, "share_of_its_oxygens_on_Hf": 0.8}}, "Si_O_Si_bridges": 43, "oxygens_on_one_Si": 10, "O_O_bonds": 0}, "structure_from_the_learned_potentials": {"cell_angstrom": [10.5, 10.5, 29.0], "elements": "Si O O Si Si Si Si O O Si Si O Si O O O O O O Si O O Si O O O O Si O Si O Si O O O O O O Si O O O Si O Si O Si Si O Si O Si Si O O Si O O O O O O O Si O Si O O O O O O O O O O Hf O O O O O O Hf Hf O Hf Hf Hf Hf O Hf O O Hf Hf Hf O O O O O O Hf Hf O O O O O O O Hf O O Hf O O O O O Hf O Hf O O O O O O O Hf O Hf O Hf Hf O O O Hf O Hf Hf Sn O O O O O Li Li Sn", "tags": "111001111100101010001101100110101000101010111000011100101001101101110101111211211211111112111211211121221121112122111221211122121221121121112211111111111", "positions_angstrom": [[8.177, 1.083, 13.419], [4.329, 4.346, 10.918], [1.873, 0.078, 11.302], [3.596, 3.694, 6.863], [5.059, 10.08, 8.683], [8.82, 4.581, 11.972], [2.957, 7.417, 13.233], [8.821, 0.77, 11.954], [6.844, 1.924, 13.351], [1.394, 9.388, 12.282], [6.963, 6.134, 8.45], [6.933, 4.547, 8.741], [9.219, 9.871, 11.255], [4.485, 0.013, 5.472], [10.309, 4.16, 11.521], [4.47, 0.942, 7.987], [9.386, 3.844, 16.116], [0.477, 1.61, 8.13], [4.698, 9.013, 7.535], [1.615, 8.083, 7.322], [3.899, 6.162, 12.773], [10.38, 5.904, 9.562], [4.222, 6.594, 6.816], [9.287, 1.769, 14.404], [7.82, 3.712, 11.056], [10.227, 4.294, 7.472], [6.672, 10.283, 8.85], [3.452, 0.459, 11.093], [3.378, 1.94, 10.436], [5.058, 1.201, 6.47], [8.595, 6.163, 11.725], [3.952, 9.093, 6.071], [9.862, 10.344, 9.875], [4.401, 7.62, 5.535], [2.312, 8.982, 6.113], [0.42, 6.954, 7.249], [1.791, 6.951, 14.214], [8.428, 6.353, 7.748], [4.33, 3.112, 9.857], [5.656, 6.439, 7.558], [10.351, 9.06, 12.095], [4.059, 3.789, 8.411], [9.621, 3.347, 14.621], [4.088, 0.301, 12.571], [7.198, 3.241, 9.647], [4.502, 2.638, 6.019], [7.608, 0.792, 7.95], [0.862, 3.185, 7.947], [8.03, 2.126, 8.822], [7.475, 7.273, 11.287], [3.949, 2.387, 19.462], [0.758, 4.842, 10.416], [9.959, 5.845, 7.988], [2.048, 3.235, 6.847], [8.025, 8.79, 11.168], [10.395, 0.1, 8.384], [6.867, 6.964, 9.818], [1.39, 3.783, 9.374], [3.802, 5.15, 6.215], [4.279, 9.947, 10.091], [5.377, 9.906, 17.605], [8.996, 0.065, 7.521], [1.983, 5.482, 11.233], [3.273, 4.879, 11.981], [0.916, 9.347, 8.123], [2.217, 3.335, 14.466], [5.808, 2.49, 9.941], [6.327, 7.123, 12.389], [6.688, 1.162, 6.634], [2.399, 8.157, 11.922], [2.917, 7.122, 7.731], [2.966, 3.804, 13.113], [0.907, 0.723, 19.203], [1.546, 3.277, 18.719], [6.12, 4.49, 18.239], [6.832, 0.264, 23.528], [4.73, 4.212, 16.765], [9.206, 2.533, 18.61], [8.762, 6.04, 21.887], [5.064, 7.125, 17.408], [2.636, 4.231, 15.798], [10.026, 4.0, 21.146], [2.669, 1.81, 14.619], [5.881, 1.189, 16.623], [1.342, 8.209, 15.686], [7.779, 8.275, 17.548], [3.42, 0.029, 14.534], [6.507, 6.577, 18.556], [0.086, 2.402, 20.069], [5.36, 5.841, 22.397], [0.286, 5.788, 18.677], [5.66, 2.274, 20.499], [5.329, 5.074, 15.042], [3.673, 9.432, 22.355], [7.014, 10.091, 18.83], [10.441, 5.936, 20.665], [7.699, 7.619, 21.181], [3.28, 10.444, 19.178], [7.899, 0.327, 16.786], [6.614, 3.047, 16.181], [6.745, 4.842, 23.371], [1.641, 9.601, 13.902], [0.465, 7.541, 21.651], [5.592, 9.883, 22.337], [3.757, 8.577, 18.062], [6.468, 8.368, 19.715], [7.506, 2.707, 21.438], [6.372, 6.052, 20.57], [5.327, 0.167, 15.028], [3.408, 7.814, 19.877], [2.084, 2.504, 21.272], [0.369, 8.871, 18.324], [2.837, 0.575, 21.1], [6.158, 7.911, 22.507], [7.214, 7.44, 15.055], [9.615, 7.298, 17.731], [3.445, 4.906, 18.268], [6.478, 0.296, 20.72], [4.718, 4.127, 21.374], [9.207, 7.513, 19.78], [3.606, 6.572, 22.899], [2.999, 4.048, 20.254], [8.247, 5.713, 17.875], [10.092, 0.176, 17.539], [8.641, 9.298, 21.798], [9.985, 0.832, 21.242], [0.656, 3.598, 14.236], [8.997, 2.428, 23.477], [9.923, 9.091, 16.025], [1.933, 5.666, 20.865], [4.553, 1.318, 21.924], [1.676, 5.331, 17.314], [6.459, 1.662, 18.632], [8.275, 0.956, 22.358], [7.82, 10.054, 13.905], [10.296, 9.378, 20.497], [8.399, 4.083, 22.572], [2.463, 7.192, 17.105], [8.932, 10.306, 19.185], [4.144, 2.228, 16.85], [2.556, 7.699, 21.655], [1.551, 9.63, 21.403], [2.504, 1.507, 18.018], [5.623, 6.845, 14.179], [7.999, 3.709, 17.559], [4.091, 8.236, 14.112], [2.803, 9.61, 16.358], [8.651, 4.199, 13.558], [0.235, 6.544, 16.246], [1.01, 1.234, 16.724], [6.625, 3.513, 14.242], [5.858, 0.376, 13.178], [7.905, 9.142, 15.63]]}, "structure_after_r2SCAN": {"cell_angstrom": [10.5, 10.5, 29.0], "elements": "Si O O Si Si Si Si O O Si Si O Si O O O O O O Si O O Si O O O O Si O Si O Si O O O O O O Si O O O Si O Si O Si Si O Si O Si Si O O Si O O O O O O O Si O Si O O O O O O O O O O Hf O O O O O O Hf Hf O Hf Hf Hf Hf O Hf O O Hf Hf Hf O O O O O O Hf Hf O O O O O O O Hf O O Hf O O O O O Hf O Hf O O O O O O O Hf O Hf O Hf Hf O O O Hf O Hf Hf Sn O O O O O Li Li Sn", "tags": "111001111100101010001101100110101000101010111000011100101001101101110101111211211211111112111211211121221121112122111221211122121221121121112211111111111", "positions_angstrom": [[8.213, 1.242, 13.415], [4.342, 4.407, 10.934], [1.879, 0.17, 11.321], [3.596, 3.694, 6.863], [5.059, 10.08, 8.683], [8.87, 4.648, 11.947], [3.007, 7.563, 13.263], [8.72, 0.855, 11.906], [6.909, 2.133, 13.405], [1.377, 9.523, 12.34], [6.963, 6.134, 8.45], [6.933, 4.547, 8.741], [9.197, 9.954, 11.267], [4.485, 0.013, 5.472], [10.363, 4.198, 11.533], [4.47, 0.942, 7.987], [9.309, 3.948, 16.109], [0.477, 1.61, 8.13], [4.698, 9.013, 7.535], [1.615, 8.083, 7.322], [3.934, 6.328, 12.729], [10.401, 5.911, 9.55], [4.222, 6.594, 6.816], [9.409, 1.929, 14.295], [7.887, 3.754, 11.034], [10.227, 4.294, 7.472], [6.672, 10.283, 8.85], [3.462, 0.527, 11.104], [3.382, 1.998, 10.426], [5.058, 1.201, 6.47], [8.672, 6.222, 11.648], [3.952, 9.093, 6.071], [9.881, 10.373, 9.886], [4.401, 7.62, 5.535], [2.312, 8.982, 6.113], [0.42, 6.954, 7.249], [1.905, 7.099, 14.318], [8.428, 6.353, 7.748], [4.347, 3.167, 9.878], [5.656, 6.439, 7.558], [10.323, 9.231, 12.186], [4.059, 3.789, 8.411], [9.651, 3.508, 14.617], [4.089, 0.44, 12.592], [7.22, 3.255, 9.658], [4.502, 2.638, 6.019], [7.608, 0.792, 7.95], [0.862, 3.185, 7.947], [8.03, 2.126, 8.822], [7.52, 7.307, 11.263], [3.975, 2.625, 19.584], [0.796, 4.868, 10.409], [9.959, 5.845, 7.988], [2.048, 3.235, 6.847], [8.05, 8.828, 11.148], [10.395, 0.1, 8.384], [6.872, 6.983, 9.811], [1.39, 3.783, 9.374], [3.802, 5.15, 6.215], [4.278, 9.992, 10.104], [5.421, 10.132, 17.683], [8.996, 0.065, 7.521], [2.017, 5.554, 11.191], [3.308, 5.015, 11.988], [0.916, 9.347, 8.123], [2.25, 3.559, 14.544], [5.822, 2.533, 9.985], [6.424, 7.132, 12.412], [6.688, 1.162, 6.634], [2.343, 8.264, 11.982], [2.917, 7.122, 7.731], [3.002, 4.007, 13.182], [0.938, 0.982, 19.306], [1.565, 3.539, 18.833], [6.162, 4.725, 18.32], [6.872, 0.514, 23.631], [4.753, 4.435, 16.854], [9.233, 2.819, 18.704], [8.801, 6.29, 21.991], [5.091, 7.359, 17.558], [2.674, 4.442, 15.884], [10.066, 4.25, 21.25], [2.681, 2.024, 14.692], [5.888, 1.405, 16.706], [1.392, 8.38, 15.747], [7.832, 8.502, 17.634], [3.416, 0.236, 14.576], [6.559, 6.816, 18.656], [0.098, 2.656, 20.169], [5.399, 6.09, 22.501], [0.336, 6.037, 18.782], [5.698, 2.524, 20.603], [5.348, 5.314, 15.125], [3.712, 9.681, 22.459], [7.057, 10.339, 18.93], [10.478, 6.187, 20.775], [7.738, 7.868, 21.285], [3.31, 10.692, 19.251], [7.936, 0.564, 16.868], [6.597, 3.274, 16.262], [6.784, 5.091, 23.475], [1.649, 9.769, 13.946], [0.504, 7.791, 21.755], [5.632, 10.132, 22.441], [3.778, 8.814, 18.154], [6.528, 8.614, 19.808], [7.545, 2.956, 21.541], [6.418, 6.292, 20.668], [5.303, 0.453, 15.078], [3.447, 8.074, 19.98], [2.123, 2.753, 21.376], [0.409, 9.107, 18.447], [2.876, 0.825, 21.204], [6.197, 8.161, 22.611], [7.179, 7.719, 15.129], [9.666, 7.52, 17.829], [3.49, 5.125, 18.362], [6.517, 0.546, 20.824], [4.757, 4.377, 21.478], [9.233, 7.739, 19.873], [3.645, 6.822, 23.003], [3.036, 4.297, 20.382], [8.296, 5.928, 17.93], [10.147, 0.397, 17.637], [8.68, 9.547, 21.902], [10.024, 1.082, 21.346], [0.69, 3.842, 14.322], [9.036, 2.677, 23.58], [9.983, 9.295, 16.119], [1.972, 5.916, 20.968], [4.592, 1.568, 22.027], [1.718, 5.546, 17.433], [6.486, 1.9, 18.722], [8.314, 1.206, 22.462], [7.862, 10.248, 13.99], [10.335, 9.63, 20.606], [8.438, 4.333, 22.676], [2.487, 7.416, 17.226], [8.973, 10.565, 19.279], [4.166, 2.45, 16.964], [2.595, 7.949, 21.759], [1.59, 9.88, 21.507], [2.528, 1.783, 18.139], [5.672, 7.031, 14.194], [8.004, 3.934, 17.617], [4.154, 8.419, 14.081], [2.85, 9.778, 16.369], [8.691, 4.355, 13.546], [0.282, 6.738, 16.339], [1.062, 1.456, 16.823], [6.675, 3.714, 14.316], [5.828, 0.664, 13.248], [7.964, 9.373, 15.727]]}, "run_times": ["melt and quench of 2 cells with the learned potential PET-MAD, 64 runs (153 atoms): 2,410 to 6,810 s each on 4 vCPUs (AMD EPYC, Intel Xeon).", "r²SCAN relaxation, 128 runs (153 atoms): 100 to 807 s each on 16 vCPUs (AMD EPYC, Intel Xeon).", "HSE06 single point, 4 runs (153 atoms): 536 to 932 s each on 16 vCPUs (AMD EPYC, Intel Xeon)."]}